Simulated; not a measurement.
{"formula": "BaLa2FeS5", "space_group": "I4/mcm", "property": "surface energy and band edges", "of": {"face": "(1 1 2)", "termination": "half a plane of Fe2S2, with S at 0.31 Å beneath it as cut"}, "method": {"name": "r²SCAN on a slab", "program": "dft", "known_error": "Magnets with a gap are untested, and on ten faces of other crystals ionisation energies were on average 0.8 eV too low in r²SCAN and 0.4 eV off in HSE06, and up to 1.7 and 1.1 too low."}, "notes": ["Those differ slightly, which adds to the error of any difference between the runs, and can by itself fail a check.", "The slab was started in the crystal's magnetic order, and no other was tried at the face.", "The moments are sizes, for each element's outermost atoms, however deep those lie. Each is within a sphere whose radius is about 0.4 of its atom's shortest bond, so a change in that bond at the face changes the value by that alone.", "The cut leaves half of one plane on each side, and a face that ends in a whole plane can have very different values.", "The cut breaks 10.0 La–S (2.83 to 3.11 Å), 6.0 Ba–S (3.38 to 3.41 Å) and 2.0 Fe–S (2.27 Å) bonds per nm², for the two new faces together.", "The slab's atoms weren't shaken in DFT, so any distortion that orders the orbitals at the face may have been missed. In our tests with a U on six faces whose ions have a choice of orbitals, shaking lowered two surface energies, by 12 and 23%.", "The slab is bare and stoichiometric. A learned potential (PET-OMat) chose its cut and starting positions, from which r²SCAN relaxed it, with its middle held. A reconstruction may have been missed.", "The remaining notes are on the crystal's structure and ground state.", "r²SCAN can choose the wrong magnetic order, or give one to a crystal that really has none."], "caution": "The crystal's structure or ground state is in some doubt; see the notes after the results.", "values": {"surface_energy_J_per_m2": 0.6, "ionisation_energy_eV": 4.46, "electron_affinity_eV": 4.24, "tensile_surface_stress_averaged_over_directions_N_per_m": 0.2, "outer_atoms_move_out_from_slab_middle_A": {"S": -0.21, "Fe": -0.43}, "moment_within_spheres_of_topmost_atoms_μB": {"Fe": 3.18}, "their_moment_within_spheres_in_the_crystal_μB": {"Fe": 3.24}}, "structure": {"cell": {"a": 8.013, "c": 13.512}, "sites": [["Ba", "4a", 0, 0, 0.25], ["La", "8h", 0.1625, 0.6625, 0], ["Fe", "4b", 0, 0.5, 0.25], ["S", "4c", 0, 0, 0], ["S", "16l", 0.1487, 0.6487, 0.3624]], "relaxed_in": "r²SCAN", "starting_structure": "a calculated one from the Materials Project", "slab": {"atoms": 108, "thickness_A": 26.0, "surface_cell": {"a": 8.82, "b": 11.33, "gamma": 90.0}}}, "ground_state": {"method": "r²SCAN", "program": "dft", "energy_above_hull_meV_per_atom": 1, "magnetic_order": "antiferromagnetic"}, "notes_on_the_results": {"notes": ["A calculation of the band edges in HSE06 failed.", "The remaining notes are on the crystal's structure and ground state.", "Calculated moments can open a gap as narrow as this crystal's in one that is really a metal, as r²SCAN's do in TaSe₂, though a real gap may also be wider."]}, "run_times": {"this_property": ["The learned potential PET-OMat, first guess at the structure, which DFT may not use (36 atoms): 11 s on 4 vCPUs (Intel Xeon).", "The learned potential PET-OMat, screening and relaxations of candidate slabs, 5 runs: from 7 s (at most 96 atoms) to 5.7 min (at most 200 atoms, 7 faces) on 16 vCPUs (AMD EPYC), summing to 12 min.", "r²SCAN relaxation in a fixed cell, 4 runs (spin-polarised, cell with vacuum): from 5.5 min (144 atoms, 4 k-points, 5 steps) to 27 min (216 atoms, 4 k-points, 6 steps) on 32 vCPUs, summing to 48 min.", "r²SCAN relaxation in a fixed cell, 5 runs (72 atoms, spin-polarised, cell with vacuum): from 3.0 min (6 k-points, 5 steps) to 6.5 min (15 k-points, 5 steps) on 16 vCPUs (AMD EPYC), summing to 23 min.", "r²SCAN single point, 5 runs (spin-polarised, cell with vacuum): from 5.2 min (144 atoms, 4 k-points) to 22 min (216 atoms, 4 k-points) on 32 vCPUs, summing to 52 min.", "r²SCAN single point, 9 runs (spin-polarised): from 49 s (36 atoms, 48 k-points) to 6.9 min (72 atoms, 28 k-points, cell with vacuum) on 16 vCPUs (AMD EPYC), summing to 32 min.", "r²SCAN single point with band energies, 4 runs (spin-polarised, cell with vacuum): from 8.2 min (108 atoms, 12 k-points, bands at 17 k-points) to 35 min (216 atoms, 4 k-points, bands at 10 k-points) on 32 vCPUs, summing to 71 min.", "r²SCAN single point with band energies, 2 runs (36 atoms, bands at 1 k-point, spin-polarised): 22 s (8 k-points) and 34 s (32 k-points) on 16 vCPUs (AMD EPYC).", "HSE06 single point with band energies (36 atoms, 8 k-points, bands at 2 k-points, spin-polarised): 2.8 min on 32 vCPUs (AMD EPYC).", "HSE06 single point, out of memory, 2 runs (72 atoms, 6 k-points, spin-polarised, cell with vacuum): 18 to 24 s each on 16 vCPUs (AMD EPYC).", "HSE06 single point, out of memory (72 atoms, 4 k-points, spin-polarised, cell with vacuum): 17 s on 32 vCPUs (AMD EPYC).", "HSE06 single point, with its SCF unconverged (72 atoms, 6 k-points, spin-polarised, cell with vacuum): 25 min on 32 vCPUs (Intel Xeon).", "r²SCAN relaxation in a fixed cell (108 atoms, 6 k-points, spin-polarised, cell with vacuum, 5 steps): 3.7 h on 16 vCPUs (AMD EPYC).", "Together these used 184 vCPU-hours.", "These runs were for 4 cuts of its faces together."]}}